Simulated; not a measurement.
{"formula": "Tl2PdI2Br2", "space_group": "Pmm2", "property": "Bader charges", "method": {"name": "r²SCAN+rVV10, with Bader's analysis of the density", "program": "our DFT code", "known_error": "In our tests on over 100 crystals, our DFT code's and VASP's mean charges of an element differed by 0.01 e in the median, and by about 0.3 e at most, in perchlorates, where our DFT code's match a calculation with all the electrons."}, "notes": ["A Bader charge is not an oxidation state: in a salt it's usually smaller, and in an alloy it also counts how the atoms share the space.", "Our own script averages the atoms' charges, and gives any maximum of the density on a bond between two like atoms of a non-metal or metalloid to those atoms.", "The values leave out spin–orbit coupling."], "caution": "The crystal's structure or ground state is in some doubt; see the notes after the results.", "structure": {"cell": {"a": 4.346, "b": 7.659, "c": 7.642}, "sites": [["Tl", "1a", 0, 0, 0], ["Tl", "1b", 0, 0.5, 0.4511], ["Pd", "1c", 0.5, 0, 0.4744], ["I", "2h", 0.5, 0.2401, 0.7149], ["Br", "2h", 0.5, 0.2297, 0.2442]], "relaxed_in": "r²SCAN+rVV10", "starting_structure": "a calculated one from the Open Quantum Materials Database"}, "values": {"mean_charges_e": {"Tl": 0.66, "Pd": 0.3, "I": -0.31, "Br": -0.5}, "mean_basin_volumes_Å3": {"Tl": 31.2, "Pd": 23.7, "I": 42.6, "Br": 34.6}}, "ground_state": {"method": "r²SCAN+rVV10", "program": "our DFT code", "energy_above_hull_meV_per_atom": 57, "magnetic_order": "none"}, "notes_on_the_results": {"notes": ["The basins leave out 5% of the cell, where the density is under 0.001 electrons per bohr³.", "The remaining notes are on the crystal's structure and ground state.", "In our tests on compounds of Rh, Ir, Pd, Pt or Au with oxygen or a halogen, so narrow a gap in r²SCAN+rVV10 was typically 45 to 65% narrower than HSE06's, which may itself be too wide."]}, "run_times": {"this_property": ["Our DFT code, r²SCAN+rVV10 single point with Bader charges (7 atoms, 160 k-points): 43 s on 4 vCPUs (Intel Xeon)."]}}